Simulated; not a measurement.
{"formula": "Fe2InSnO6", "space_group": "P1", "property": "Mössbauer parameters", "of": {"nucleus": "119Sn"}, "method": {"name": "r²SCAN", "program": "dft", "known_error": "In our tests its isomer shifts missed 27 measured ones by 0.12 mm/s on average, and its splittings were typically a quarter off, and too large for tin(II)."}, "notes": ["The parameters are for atoms at rest. Velocities are for the γ ray of 23.87 keV. They are calculated without the U, on the structure and in the magnetic order that r²SCAN+U gave. The splitting has the sign of eQVzz, for the excited level's tabulated quadrupole moment Q of −132 mb (Stone, IAEA, INDC(NDS)-0833, 2021).", "The hyperfine field rests on the calculated magnetic order, leaves out its orbital and dipolar parts, and isn't given as a value. At Sb in Pd₂MnSb it was 15% too large (Phys. Rev. C 13, OSTI 7362589).", "The isomer shift is against CaSnO₃ or SnO₂, from the density at the nucleus by a straight line that is fitted to the measured shifts of 27 sites. How well it ranks similar crystals hasn't been tested.", "Spin–orbit coupling is left out, which can move the gradients at and beside In and Sn. In our tests it moved some heavy elements' by next to nothing, and Bi's in Bi₂Se₃ by over half.", "The gradients are those of the magnetic state, whose order, uneven filling of the orbitals or slight distortion can give a site a gradient or an asymmetry that the structure's symmetry forbids.", "Where the asymmetry is near 1, the signs and Vzz's axis say little.", "The remaining notes are on the crystal's structure and ground state.", "In our tests on oxides, the gap in r²SCAN with a U missed measured ones by 0.5 eV on average, and was about as often too wide as too narrow.", "r²SCAN+U can choose the wrong magnetic order, or give one to a crystal that really has none.", "With a U, an order of the d orbitals can distort a crystal far more than it really does."], "caution": "Some of these results are doubtful; see the notes after them.", "values": {"sites": {"Sn": {"isomer_shift_mm_per_s": 0.27, "quadrupole_splitting_mm_per_s": -0.23, "Vzz_1e21_V_per_m2": 2.46, "asymmetry": 0.95, "Vzz_axis": "at 56° to its shortest bond (to O)", "contact_hyperfine_field_T": null}}}, "structure": {"cell": {"a": 5.291, "b": 5.331, "c": 5.586, "alpha": 90.84, "beta": 117.63, "gamma": 119.67}, "sites": [["Fe", "1a", 0, 0, 0], ["Fe", "1a", 0.0014, 0.5036, 0.4954], ["In", "1a", 0.4243, 0.712, 0.1377], ["Sn", "1a", 0.4175, 0.2081, 0.626], ["O", "1a", 0.202, 0.3926, 0.3199], ["O", "1a", 0.205, 0.2849, 0.8199], ["O", "1a", 0.4964, 0.1129, 0.3108], ["O", "1a", 0.5332, 0.9223, 0.8168], ["O", "1a", 0.8987, 0.6107, 0.8103], ["O", "1a", 0.9258, 0.8167, 0.3143]], "relaxed_in": "r²SCAN+U (U = 2.5 eV on Fe)", "starting_structure": "a calculated one from the Alexandria database"}, "ground_state": {"method": "r²SCAN+U", "program": "dft", "energy_above_hull_meV_per_atom": 39, "magnetic_order": "ferrimagnetic"}, "notes_on_the_results": {"notes": ["At Sn the calculation gives a contact hyperfine field of +9.8 T, counted as positive along the crystal's net spin moment.", "By Löwdin's projections, Sn's valence shell holds 0.86 s and 1.50 p electrons, of which the p orbital along the axis of Vzz holds 0.50 electrons, and the two across it 0.50 each on average. These counts move charge from anions to cations, so they compare only between sites with like neighbours, and to about 0.03 electron. In our tests an imbalance of under 0.2 electron followed the gradient poorly. In a few test crystals an s electron was worth about +3.6 mm/s of shift, and a p electron −0.4.", "By the DFT code in r²SCAN the crystal is a metal, with moments of up to 3.74 μB, so these values are of another state than the DFT code's in r²SCAN+U.", "The remaining notes are on the crystal's structure and ground state.", "The crystal's relaxation began in space group R3 with 10 atoms in the primitive cell, and didn't keep that symmetry.", "The lowest calculated mixture of competing phases rests on the fitted energy of Fe, with which that metal's compounds are usually off by 0.1 eV for each of its atoms, and seldom by over 0.3. Alloys and other metal-rich compounds of Fe are left out in r²SCAN+U, and one of them might lower the mixture.", "The electrons with a U may settle in several states, and this is the lowest that a search found in this cell."]}, "run_times": {"this_property": ["r²SCAN single point (10 atoms, 100 k-points, spin-polarised): 2.0 min on 4 vCPUs (AMD EPYC).", "r²SCAN single point, 2 runs (10 atoms, 810 k-points, spin-polarised): 12 to 14 min each on 16 vCPUs (AMD EPYC).", "r²SCAN single point with electric field gradients, with its SCF unconverged (10 atoms, 3,600 k-points, spin-polarised): 26 min on 16 vCPUs (AMD EPYC).", "r²SCAN single point with electric field gradients, 2 runs (10 atoms, spin-polarised): 11 min (1,584 k-points) and 33 min (3,600 k-points) on 32 vCPUs.", "Together these used 38 vCPU-hours."]}}